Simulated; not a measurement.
{"formula": "Ca3GeS4", "space_group": "Pmm2", "property": "refractive index and optical absorption", "method": {"name": "r²SCAN by independent particles, moved to HSE06's gap, without excitons, local fields, phonons or spin–orbit coupling", "program": "dft", "known_error": "In our tests on 54 crystals with direct gaps over 1.2 eV, it missed the refractive index measured below the gap by 3% on average, while Abbe numbers were about a quarter too high, and absorption near the edge was often only half the measured."}, "notes": ["The onsets share the error of HSE06's gap. In our tests on 150 semiconductors to which it gave 1 to 4 eV, HSE06 missed the measured gap by 0.3 eV on average, and was up to about 1 eV too narrow in ionic ones.", "Coordinates of k are in the reciprocal axes of the conventional cell.", "The remaining notes are on the crystal's structure and ground state.", "The gap in r²SCAN is typically 20 to 30% too narrow, by our tests."], "caution": "Some of these results are doubtful; see the notes after them.", "structure": {"cell": {"a": 3.962, "b": 11.329, "c": 4.04}, "sites": [["Ca", "1a", 0, 0, 0], ["Ca", "2h", 0.5, 0.2525, 0.4954], ["Ge", "1b", 0, 0.5, 0.0275], ["S", "1c", 0.5, 0, 0.4998], ["S", "1d", 0.5, 0.5, 0.415], ["S", "2g", 0, 0.2529, 0.9978]], "relaxed_in": "r²SCAN", "starting_structure": "a calculated one from the Open Quantum Materials Database"}, "values": {"refractive_index_at_long_wavelengths": 2.6, "electronic_permittivity": 6.78, "refractive_index_at_589_nm": 2.82, "refractive_index_at_589_nm_by_polarisation": {"along a": 3.15, "along b": 2.66, "along c": 2.64}, "birefringence_at_long_wavelengths": 0.259, "birefringence_at_589_nm": 0.507, "abbe_number": null, "onset_of_direct_absorption_at_1_per_μm_eV": 1.64, "onset_above_band_gap_eV": 0.01, "onset_of_direct_absorption_at_10_per_μm_eV": 2.68, "direct_absorption_at_589_nm_per_μm": 6.6, "efficiency_of_an_ideal_solar_cell_0.5_μm_thick_by_direct_absorption_percent": 29.9}, "ground_state": {"method": "r²SCAN", "program": "dft", "energy_above_hull_meV_per_atom": 61, "magnetic_order": "none"}, "notes_on_the_results": {"notes": ["Every transition is moved up by 0.28 eV, which makes the least direct gap 1.64 eV, as in HSE06. That is also its band gap, to within 0.02 eV.", "The transition across r²SCAN's least direct gap, at the zone-boundary point k = (0, 0, 0.5), is allowed: its Kane energy 2|p|²/m is 1.86 eV, as a mean over polarisations (0.00 along a, 0.00 along b and 5.6 along c).", "Some polarisation reaches 1 per μm at 1.64 eV, and at 3.21 eV all of them do, a spread of 1.57 eV. By axis, it is first reached at 1.64 eV along a, 3.21 eV along b and 1.64 eV along c.", "Up to 9 eV, the mean ε₂, smoothed, has peaks of 5.5 at 3.4 eV and 11 at 5.2 eV.", "Light of 589 nm lies above the direct gap, so the index there is the real part of a complex one, which we haven't tested and which can change fast with the wavelength. The mean index rises by 0.1019 from 656 to 486 nm, for an Abbe number of 17.8, which doesn't count, since the crystal absorbs at or near those wavelengths.", "Sunlight (AM1.5G) offers 24.5 mA/cm² above the band gap of 1.63 eV, of which a film 500 nm thick on a mirror, with no reflection at its front, absorbs 24.3. With only the radiative loss of a perfect absorber with that gap, a film's efficiency would be 29.9%."]}, "run_times": {"this_property": ["HSE06 single point with band energies (8 atoms, 96 k-points, bands at 2 k-points): 34 s on 16 vCPUs (AMD EPYC).", "r²SCAN single point with independent-particle optics, 2 runs (8 atoms, 100 k-points): 15 s (1 k-point for the optics, 28 empty bands) and 3.8 min (50 empty bands) on 4 vCPUs (AMD EPYC).", "Together these used 25 vCPU-minutes."]}}